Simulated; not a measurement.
{"formula": "LiYGa4", "space_group": "P-6m2", "property": "Seebeck coefficient against doping and temperature", "of": {"carriers": "holes"}, "method": {"name": "Boltzmann equation at a constant relaxation time, on r²SCAN's bands with spin–orbit coupling", "program": "The DFT code and BoltzTraP2 26.3.1", "known_error": "In our tests on six undoped semimetals at 300 K, it had the wrong sign in four, and missed the measured coefficients by 9 to 177 μV/K. In later tests with the DFT code on ScAs and WSi₂, whose bands overlap by over 1 eV, it had the right signs, and missed their small coefficients by up to 7 μV/K. Our only test on a doped crystal whose bands overlap by over 0.1 eV in r²SCAN was Cu₃SbSe₄, which is really a semiconductor, and there it missed measured coefficients by up to 340 μV/K."}, "notes": ["BoltzTraP2 interpolated the bands from 729 k-points that symmetry leaves distinct, and misses further points near the edges by about 2 meV.", "Each mass is that of one parabolic band with as many holes and the same conductivity or Seebeck coefficient. Those are of the holes alone, and count the undoped crystal's own among them.", "The values without an axis are for grains of all orientations side by side.", "While one sign of carrier conducts, the coefficient depends on how the relaxation time changes with energy, and not on its length. The second set of values has scattering in proportion to the density of states, which in doped crystals missed measurements by more, nearly always falling short, and sometimes had the wrong sign. Among undoped semimetals it had the measured sign in CoSi, NbP, NbAs, TaAs and ScAs, but on r²SCAN's bands not in Fe₂VAl.", "Doping only moves the Fermi level in the static crystal's bands, which is crude at 10²¹ per cm³. Phonon drag and polarons are left out, and whether the crystal can be so doped or so heated isn't calculated."], "caution": "Some of these results are doubtful; see the notes after them.", "values": {"net_doping_per_cm3": [1e+18, 1e+19, 1e+20, 1e+21], "seebeck_coefficient_microvolt_per_K": {"300 K": [-14, -14, -12, 16], "600 K": [-26, -25, -20, 30], "900 K": [-34, -33, -25, 41]}, "seebeck_coefficient_with_scattering_by_density_of_states_microvolt_per_K": {"300 K": [2, 2, 5, 0], "600 K": [17, 17, 21, 4], "900 K": [31, 31, 32, 10]}, "seebeck_coefficient_by_axis_microvolt_per_K": {"a": {"300 K": [-11, -11, -9, 15], "600 K": [-22, -21, -15, 30], "900 K": [-30, -29, -20, 40]}, "c": {"300 K": [-21, -21, -20, 18], "600 K": [-36, -36, -32, 34], "900 K": [-43, -43, -37, 45]}}, "conductivity_over_relaxation_time_1e18_per_ohm_m_s": {"300 K": [65, 65, 62, 94], "600 K": [67, 67, 64, 93], "900 K": [72, 72, 70, 94]}, "conductivity_over_relaxation_time_by_axis_1e18_per_ohm_m_s": {"a": {"300 K": [69, 69, 67, 110], "600 K": [72, 72, 70, 110], "900 K": [79, 78, 77, 110]}, "c": {"300 K": [56, 55, 52, 68], "600 K": [57, 57, 53, 68], "900 K": [60, 59, 57, 69]}}, "undoped_seebeck_coefficient_microvolt_per_K": {"300 K": -14, "600 K": -26, "900 K": -34}, "undoped_seebeck_coefficient_with_scattering_by_density_of_states_microvolt_per_K": {"300 K": 2, "600 K": 17, "900 K": 31}, "undoped_seebeck_coefficient_by_axis_microvolt_per_K": {"a": {"300 K": -11, "600 K": -22, "900 K": -30}, "c": {"300 K": -21, "600 K": -36, "900 K": -44}}, "undoped_conductivity_over_relaxation_time_1e18_per_ohm_m_s": {"300 K": 65, "600 K": 67, "900 K": 72}, "undoped_conductivity_over_relaxation_time_by_axis_1e18_per_ohm_m_s": {"a": {"300 K": 69, "600 K": 72, "900 K": 79}, "c": {"300 K": 56, "600 K": 57, "900 K": 60}}, "undoped_carriers_of_each_sign_per_cm3": {"300 K": 2.5e+20, "600 K": 2.7e+20, "900 K": 3.2e+20}, "fermi_level_below_the_valence_band_top_eV": {"300 K": [0.46, 0.46, 0.49, 0.83], "600 K": [0.47, 0.47, 0.5, 0.82], "900 K": [0.49, 0.49, 0.51, 0.81]}, "conductivity_mass_in_electron_masses": {"300 K": [0.22, 0.22, 0.22, 0.3], "600 K": [0.23, 0.23, 0.23, 0.3], "900 K": [0.24, 0.24, 0.24, 0.31]}, "seebeck_mass_in_electron_masses": {"300 K": [0.43, 0.43, 0.42, 0.53], "600 K": [0.43, 0.43, 0.43, 0.53], "900 K": [0.43, 0.43, 0.44, 0.54]}, "highest_power_factor_over_relaxation_time_1e10_W_per_m_K2_s": {"300 K": 2.4, "600 K": 8.7, "900 K": 16}, "doping_at_that_power_factor_per_cm3": {"300 K": 8e+20, "600 K": 1e+21, "900 K": 1e+21}, "seebeck_coefficient_at_that_power_factor_microvolt_per_K": {"300 K": 17, "600 K": 30, "900 K": 41}, "overlap_of_these_bands_eV": 0.66}, "structure": {"cell": {"a": 4.297, "c": 6.911}, "sites": [["Li", "1a", 0, 0, 0], ["Y", "1b", 0, 0, 0.5], ["Ga", "2h", "1/3", "2/3", 0.1891], ["Ga", "2i", "2/3", "1/3", 0.2769]], "relaxed_in": "r²SCAN", "starting_structure": "a measured one from the Crystallography Open Database"}, "ground_state": {"method": "r²SCAN", "program": "dft", "energy_above_hull_meV_per_atom": 0, "magnetic_order": "none"}, "notes_on_the_results": {"notes": ["The undoped crystal's own electrons and holes change the coefficient by 10 μV/K or more up to 10²⁰ per cm³ at 300 K, up to 10²⁰ at 600 K and up to 10²⁰ at 900 K, and the second set's often at heavier doping and lower temperature too. Those values, of which some even have their sign reversed, hang on the overlap, and on giving electrons and holes the same relaxation time. r²SCAN can close a real gap. HSE06 gives these bands no gap.", "The bands have an overlap of 0.66 eV, against an overlap of 0.61 eV without spin–orbit coupling. A narrow gap or an overlap can change much with the method, and these results with it.", "Within 0.3 eV of their top, the valence bands have maxima at Γ (one valley) and at Γ (one valley, 0.09 eV lower).", "If the real crystal has a gap, even HSE06 may leave it too narrow or closed, since the structure was relaxed without one, which can move the bonds that set it.", "The undoped values hang on the overlap, and the coefficient above all on the assumption that electrons and holes have the same relaxation time. At 300, 600 and 900 K the two sets disagree even in its sign, so the bands alone don't settle it.", "The highest power factor is sought among the dopings of 10¹⁷ to 10²¹ per cm³ that give the coefficient the carriers' own sign, and leave the Fermi level within 0.5 eV of the overlap. At 600 and 900 K it is still rising at one of those limits. At 300, 600 and 900 K its coefficient is under 100 μV/K in size, so the carriers' own conduction of heat would leave a poor thermoelectric."]}, "run_times": {"this_property": ["r²SCAN+SOC single point with band energies, 4 runs (6 atoms, 600 k-points): from 11 s (bands at 48 k-points) to 27 s (bands at 244 k-points) on 16 vCPUs (AMD EPYC), summing to 89 s.", "BoltzTraP2, band interpolation and Boltzmann transport (6 atoms, 16 bands, 729 irreducible k-points): 61 s on 4 vCPUs (Intel Xeon).", "BoltzTraP2, band interpolation and search for valleys (6 atoms, 16 bands, 729 irreducible k-points): 48 s on 4 vCPUs (Intel Xeon).", "Together these used 31 vCPU-minutes."]}}